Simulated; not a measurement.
{"material": "amorphous As₂₃Ag₂₁Ge₉Se₄₇", "nominal_atomic_percent": {"Ag": 21.0, "As": 23.0, "Ge": 9.0, "Se": 47.0}, "how_its_cells_were_made": "The learned potential PET-MAD-S 1.6 cooled 6 melts of about 100 atoms (starting temperature 1100 K) at 8.3 to 8.6 K/ps, under 1 GPa and with its pressure corrected to DFT's, to 45% of their starting temperature, and then to 300 K in a few ps. VASP, in r²SCAN+rVV10 without spin, then relaxed each glass's atoms and volume at 0 K. The melts were cooled under a load, which was chosen to bring six trial glasses near their measured densities. So fast a quench leaves more disorder than a real glass has, and the composition may really crystallise or unmix.", "cell": "Number 6 of 6. One cell's values scatter about the glass's.", "atoms_in_the_cell": {"Ag": 21, "As": 23, "Ge": 9, "Se": 47}, "structure": {"method": "A learned potential's quench, last relaxed in r²SCAN+rVV10 by our DFT code.", "cubic_cell_side_angstrom": 13.554, "positions_angstrom": {"Ag": [[1.9, 7.02, 5.29], [10.01, 8.3, 4.05], [11.99, 12.22, 1.67], [10.3, 3.22, 6.72], [0.31, 12.45, 11.24], [4.02, 8.78, 8.22], [9.6, 4.99, 10.49], [8.56, 12.09, 3.31], [1.32, 4.31, 1.48], [2.85, 4.58, 3.93], [6.5, 12.9, 5.1], [0.62, 4.77, 12.19], [12.44, 6.04, 8.15], [10.06, 4.55, 2.79], [8.14, 7.35, 9.67], [0.82, 1.86, 6.15], [9.75, 0.55, 7.91], [13.14, 8.11, 10.63], [6.07, 6.12, 1.98], [5.45, 9.0, 2.05], [3.54, 7.57, 0.2]], "As": [[4.87, 7.09, 5.62], [6.7, 9.28, 10.92], [9.97, 13.43, 10.57], [7.6, 6.73, 0.07], [12.5, 2.23, 9.6], [0.85, 10.64, 8.96], [0.25, 9.11, 7.1], [4.49, 3.94, 12.42], [9.63, 10.27, 13.04], [1.7, 11.07, 1.45], [1.86, 12.96, 6.16], [5.92, 11.59, 11.51], [4.14, 1.9, 6.55], [5.8, 0.51, 1.16], [9.18, 5.88, 6.57], [8.15, 0.21, 12.26], [1.38, 1.65, 9.03], [12.3, 4.93, 4.36], [12.05, 0.83, 11.66], [11.9, 11.6, 5.76], [7.27, 9.23, 13.31], [10.15, 0.71, 3.71], [7.52, 10.95, 8.25]], "Ge": [[13.3, 8.58, 0.56], [3.13, 3.42, 9.18], [3.52, 10.68, 11.32], [10.07, 6.54, 13.37], [10.99, 2.24, 13.5], [6.86, 3.25, 8.18], [3.7, 1.46, 4.17], [6.9, 8.5, 5.6], [2.84, 1.94, 12.71]], "Se": [[6.85, 5.57, 7.77], [11.91, 8.59, 8.5], [8.81, 8.25, 7.13], [1.79, 7.41, 7.83], [11.19, 7.91, 1.46], [11.66, 6.92, 5.54], [0.54, 11.59, 4.72], [5.34, 5.19, 4.27], [12.84, 3.98, 6.56], [3.04, 5.13, 10.84], [8.59, 12.24, 6.56], [12.32, 4.49, 10.32], [9.02, 2.83, 9.04], [3.8, 5.12, 0.82], [1.58, 2.18, 3.6], [3.85, 8.66, 4.14], [3.54, 0.03, 0.43], [10.49, 7.47, 11.28], [10.94, 10.81, 3.66], [4.47, 8.37, 10.83], [6.49, 2.14, 6.1], [10.04, 11.04, 10.76], [0.97, 7.36, 12.57], [9.1, 2.69, 4.37], [8.5, 6.16, 4.22], [3.65, 10.15, 0.29], [12.83, 12.43, 8.71], [7.07, 5.72, 11.58], [11.61, 0.49, 5.67], [2.84, 11.65, 7.97], [7.69, 9.38, 3.5], [5.27, 2.39, 9.75], [3.75, 12.62, 4.59], [0.61, 6.01, 3.3], [5.68, 10.24, 6.79], [6.03, 12.14, 2.52], [6.31, 12.69, 9.37], [11.4, 4.6, 0.59], [13.36, 10.96, 13.36], [11.94, 1.3, 2.04], [0.66, 2.48, 13.4], [9.26, 12.43, 0.45], [3.3, 4.16, 6.9], [5.47, 2.25, 2.77], [2.46, 0.41, 10.81], [0.98, 9.01, 2.52], [8.64, 2.32, 13.32]]}}, "density": {"method": "The volume that VASP's r²SCAN+rVV10 gave after the learned potential's quench.", "known_error": "It was about 4% under the measured density in 32 chalcogenide glasses and films.", "g_per_cm3": 5.57}, "thermal_conductivity": {"method": "Calculated by the harmonic theory of Allen and Feldman, in r²SCAN+rVV10 without spin, by our plane-wave PAW DFT code. That relaxed the cell's atoms again at its volume, to 0.003 eV/Å, and found its force constants by perturbation theory, at 420 eV and Γ. They were interpolated to 4×4×4 wavevectors. The long-ranged forces of the Born charges are left out in this cell, where the filled and empty levels at that k-point, which may be a defect's, lie within 0.5 eV, and the levels there are smeared by 0.05 eV. A mode's diffusivity sums its couplings to the others by the heat flux, and we gave that sum's delta function a Gaussian's standard deviation of 0.38 meV, which is four spacings of the lower half of the modes. The modes have Bose–Einstein statistics, and the structure is frozen at every temperature. Anharmonicity, the long free paths of sound waves, any electrons' heat and a film's interfaces are left out.", "known_error": "It usually reads low, and it failed its check on changes. For about 35 chalcogenide glasses and films at room temperature, it gave a median of about 0.75 of the measured value, and 0.6 to 1.15 for eight in ten. Most bulk selenides read about 0.7, as did Ge₂Sb₂Te₅, the best-measured film, while one laboratory's films and two Te-rich glasses mostly read high. It followed the changes among bulk Ge–Ga–Se glasses, but among like tellurides it did worse than assuming none. Other temperatures are unchecked, and many such glasses soften or crystallise below 600 K.", "at_300_k_w_per_m_k": 0.188, "along_x_y_and_z_at_300_k_w_per_m_k": [0.199, 0.187, 0.179], "by_temperature_w_per_m_k": {"100 K": 0.169, "150 K": 0.18, "200 K": 0.185, "250 K": 0.187, "300 K": 0.188, "400 K": 0.19, "500 K": 0.19, "600 K": 0.19}}, "run_times": ["r²SCAN+rVV10 relaxation, perturbation theory and Allen–Feldman sums in our DFT code (100 atoms): 3,380 s on 16 vCPUs (AMD EPYC)."]}